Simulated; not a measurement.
{"formula": "La3Ru3Zn8", "space_group": "Immm", "property": "optical response and colour of a metal", "method": {"name": "r²SCAN", "program": "dft", "known_error": "In our tests on 21 metals, its reflectance near 633 nm missed the measured one by 4 percentage points in the median, but by 19 to 28 in copper, TiN and AuAl₂, and in an earlier test by 38 in VN."}, "notes": ["The spectrum is that of independent particles, without local fields or spin–orbit coupling. The free electrons' damping isn't calculated, but taken as 0.1 eV. The transitions between bands are smeared by 0.1 eV, and their lifetimes, which would smooth peaks and dips, are left out.", "A reflectance is a flat surface's at normal incidence, and the colour is that of its mirror reflection in daylight. They and ε are means over polarisations. The film is free-standing and has that mean ε, and the sunlight is AM1.5G. The sphere is far smaller than the wavelength, and a value for a range is a mean over photon energy.", "r²SCAN misplaces the f levels of La, so the transitions from or to them are unreliable.", "The lowest plasmon is taken as the first energy at which ε₁ rises through zero with an ε₂ under 2, or under 5 if that zero is sharp. The strongest peak of energy loss can lie far higher. Over 8 eV ε₁ often grazes zero, so the plasmon can be many eV wide, and another zero could have counted. Its energy hasn't been tested against measurement."], "values": {"unscreened_plasma_energy_of_free_electrons_eV": 3.3, "least_unscreened_plasma_energy_over_polarisations_eV": 2.56, "polarisation_of_plasmon_and_onset": "along a", "lowest_plasmon_eV": 12.78, "interband_onset_eV": null, "reflectance_percent": {"450 nm": 57, "550 nm": 59, "633 nm": 62, "650 nm": 63}, "permittivity_at_633_nm": {"ε1": -7.8, "ε2": 20}, "interband_ε2": {"0.5 eV": 89, "0.75 eV": 64, "1 eV": 41, "1.25 eV": 34, "1.5 eV": 29, "2 eV": 19, "3 eV": 11, "5 eV": 6.0}, "plasmonic_quality_−ε1/ε2_at_633_nm": 0.38, "colour_CIELAB": {"L*": 81, "a*": 1, "b*": 2, "C*": 3}, "sunlight_absorbed_by_an_opaque_piece_percent": 37, "daylight_through_a_10_nm_film_percent": 24, "width_of_hyperbolic_range_eV": 0.0, "absorption_of_a_small_sphere_in_water_um2_per_um3": {"400 to 700 nm": 18, "700 to 1350 nm": 4.5}, "mean_interband_ε2_from_800_to_2500_nm": 48}, "structure": {"cell": {"a": 4.33, "b": 9.906, "c": 12.41}, "sites": [["La", "2a", 0, 0, 0], ["La", "4i", 0, 0, 0.3406], ["Ru", "2d", 0.5, 0, 0.5], ["Ru", "4h", 0, 0.2225, 0.5], ["Zn", "8l", 0, 0.2748, 0.1161], ["Zn", "8l", 0, 0.355, 0.3271]], "relaxed_in": "r²SCAN", "starting_structure": "a calculated one from the Alexandria database"}, "ground_state": {"method": "r²SCAN", "program": "dft", "energy_above_hull_meV_per_atom": 72, "magnetic_order": "none"}, "notes_on_the_results": {"notes": ["The free electrons' plasma energy is 3.30 eV (4.2 along a, 2.6 along b and 2.9 along c). The plasmon is given for light polarised along a, where the crystal conducts best. That polarisation's ε₁ first rises through zero at 5.64 eV, but with an ε₂ of 5.0 that is too damped to count as a plasmon. The lowest zero that is sharp, or has little loss, is the plasmon at 12.78 eV.", "For light polarised along a, the ε₂ of the transitions between bands is already over 1 at 0.3 eV, the lowest energy that is looked at, so no onset is given. A clear window, in which it stays under 1 just above the plasmon, is looked for only where the plasmon lies under 5 eV.", "At 633 nm, depending on the polarisation, it reflects 60% along a, 66% along b and 60% along c, a contrast of 6 points.", "The absorption of a small sphere of it in water has no strong, clear peak between 0.5 and 5 eV, but rises to 75 μm² per μm³ by 5 eV. The sphere's plasmon needs ε₁ near −3.5 and a small ε₂.", "From 5.64 eV to 6.08 eV, ε₁ is negative for one polarisation and positive for another, and that is the widest of several such stretches. But to count as hyperbolic it has to be larger in size than ε₂ in both, and no such range is 0.05 eV wide. Within that stretch it comes nearest at 5.88 eV, where ε is 0.76 + 5.7i along a, −1.4 + 4.8i along b and −0.88 + 7.0i along c."]}, "run_times": {"this_property": ["r²SCAN single point with independent-particle optics (14 atoms, 288 k-points, 144-point k-mesh for the optics, 219 bands, k·p interpolation between the k-points): 49 s on 16 vCPUs (AMD EPYC)."]}}